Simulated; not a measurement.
{"formula": "Sc2CoIn", "space_group": "P4/mmm", "property": "relaxed structure and formation energy", "method": {"name": "r²SCAN", "program": "dft", "known_error": "On magnetic metals in our tests, it missed measured formation enthalpies by 0.08 eV per atom and volumes by 2% on average."}, "notes": ["A learned potential took the relaxation's first steps, and DFT finished it. No distortion of lower symmetry was looked for, except any that an order of spins or orbitals brings, so the crystal may be unstable against one.", "The hull is built from a list of measured and predicted phases of these elements, in the same method. Most of those were relaxed by a learned potential and then loosely by DFT, which in a few left the potential's cell as it was.", "In our tests the cohesive energies of 22 transition metals missed by 0.4 eV per atom on average, and a compound carries its elements' errors in proportion.", "The states at the Fermi level are averaged over about 0.1 eV.", "Our list of phases has no other structure of this formula, so none was compared.", "r²SCAN puts the magnetic metals Cr, Fe and Co too low in energy beside many of their compounds, so one that has been made can seem unstable, most of all where that element is among its competing phases. In our tests, the formation energies of CoSb, Co₂P, Zr₂Co, HfCo₂, FeGe, FeSi and Cr₃Si lay about 0.1 to 0.2 eV per atom above measured ones, but those of Pt's alloys with Cr or Fe (CrPt₃, FePt, FePt₃ and Fe₃Pt) lay about as far below.", "r²SCAN can give a metal moments that are too large, or that the real one lacks, and can choose the wrong order."], "caution": "Some of these results are doubtful; see the notes after them.", "values": {"formation_energy_eV_per_atom": -0.466, "energy_above_hull_meV_per_atom": 0, "cohesive_energy_eV_per_atom": 4.26, "band_gap_eV": 0.0, "states_at_fermi_level_per_eV_per_atom": 0.44, "unenhanced_sommerfeld_coefficient_mJ_per_K2_per_mol_of_atoms": 1.03, "density_g_per_cm3": 5.73, "volume_Å3_per_atom": 19.11, "magnetic_order": "ferromagnetic", "kind_of_order_is_decided_in_this_method": false, "net_moment_μB_per_formula_unit": 1.01, "dimensions_of_bonding": 3, "is_polar": false, "nearest_neighbours_Å": {"Sc–Co": 2.76, "Sc–In": 3.1}, "neighbours": {"Sc": "4 Co at 2.76 Å, 5 Sc (1 at 3.01 and 4 at 3.28 Å) and 4 In at 3.10 Å", "Co": "8 Sc at 2.76 Å [cube]", "In": "8 Sc at 3.10 Å and 4 In at 3.28 Å"}, "shortest_distances_of_other_pairs_Å": {"Co–Co": 3.28, "Co–In": 3.56}, "lowest_mixture_of_other_formulas": [{"formula": "Sc3CoIn2", "space_group": "P4/mmm", "share_of_atoms": 0.5, "formation_energy_eV_per_atom": -0.5, "structure_is_by_analogy": true}, {"formula": "Sc3Co2In", "space_group": "P4/mmm", "share_of_atoms": 0.5, "formation_energy_eV_per_atom": -0.415, "structure_is_from": "OQMD"}], "energy_above_that_mixture_meV_per_atom": -9}, "structure": {"cell": {"a": 3.276, "c": 7.12}, "sites": [["Sc", "2g", 0, 0, 0.2111], ["Co", "1c", 0.5, 0.5, 0], ["In", "1d", 0.5, 0.5, 0.5]], "relaxed_in": "r²SCAN", "before_relaxation": {"source": "a calculated one from the Open Quantum Materials Database", "space_group": "P4/mmm", "cell": {"a": 3.211, "c": 7.311}, "sites": [["Sc", "2g", 0, 0, 0.2057], ["Co", "1c", 0.5, 0.5, 0], ["In", "1d", 0.5, 0.5, 0.5]]}}, "notes_on_the_results": {"notes": ["The formation energy is relative to hcp Sc (ferromagnetic in r²SCAN, unlike the real metal; the moments lower it by about 40 meV per atom), ferromagnetic fcc Co (lower in r²SCAN than its usual form) and tetragonal In.", "The relaxed crystal is itself among the listed phases, one from OQMD.", "The magnetic order is undecided, since the lowest states are too close to rank with confidence."]}, "run_times": {"relaxation_and_ground_state": ["r²SCAN single point, 9 runs: from 8 s (4 atoms, 720 k-points, spin-polarised, light settings) to 55 s (8 atoms, 288 k-points, spin-polarised, light settings) on 4 vCPUs, summing to 3.6 min.", "r²SCAN single point, 3 runs (spin-polarised): from 14 s (16 atoms, 180 k-points, light settings) to 24 s (8 atoms, 1,350 k-points) on 16 vCPUs (AMD EPYC), summing to 62 s.", "r²SCAN relaxation (4 atoms, 486 k-points, spin-polarised, 8 steps): 76 s on 4 vCPUs (Intel Xeon).", "r²SCAN relaxation, 3 runs (spin-polarised): from 23 s (8 atoms, 256 k-points, 5 steps) to 1.8 min (4 atoms, 2,700 k-points, 6 steps) on 16 vCPUs (AMD EPYC), summing to 3.2 min.", "r²SCAN single point with band energies (4 atoms, 2,700 k-points, bands at 270 k-points, spin-polarised): 40 s on 16 vCPUs (Intel Xeon).", "Together these used 99 vCPU-minutes."]}}